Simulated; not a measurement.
{"formula": "CsNO2", "space_group": "P3_121", "property": "point defect", "of": {"defect": "Cs vacancy"}, "method": {"name": "r²SCAN supercell at one k-point, searched from several starting structures in PBEsol, corrected for its size, and set against HSE06's band edges", "program": "VASP 6.6.1, with our DFT code for the band edges and the permittivity, and pydefect 0.10.1 for the correction", "known_error": "This sort of defect wasn't checked systematically, but donors' levels deeper than 0.1 eV were 0.4 eV from measured ones on average, and anion vacancies' 0.6 eV, and localised holes were up to 0.8 eV too deep; formation energies were 0.5 eV off for Schottky and Frenkel pairs, nearly all in halides, and a like calculation of neutral oxygen vacancies was 0.8 eV off."}, "notes": ["Charges from +1 to −1 were calculated, in a supercell of 48 atoms whose images lie 9.9 Å apart. There, at one mean-value k-point, away from Γ, VASP relaxed six defect structures with PBEsol, and then, with r²SCAN, the best at each charge that the defect held. A relaxation stops, often at its first step in the second functional, once it is predicted to gain under 4 meV more in the first or 8 meV in the second, and that gain is counted. One that runs out of steps may have up to 50 meV left. The size correction (after Kumagai and Oba) uses a static permittivity of 6.1 to 6.8 by axis.", "The remaining notes are on the crystal's structure and ground state.", "The gap in r²SCAN is typically 20 to 30% too narrow, by our tests."], "caution": "Some of these results are doubtful; see the notes after them.", "values": {"host_band_gap_eV": 4.29, "stable_charges": [0, -1], "further_charges_may_be_stable": true, "transition_levels": [{"charges": "0/-1", "above_valence_band_eV": 1.94, "below_conduction_band_eV": 2.35, "kind": "hole localised at the defect"}], "formation_energy_with_fermi_level_at_valence_band_top_eV": {"0": 2.33, "-1": 4.27}, "formation_energy_with_fermi_level_in_mid_gap_eV": 2.13, "growth_for_these_energies": {"chemical_potentials_from_elements_at_0_K_eV": {"Cs": -1.02}, "in_equilibrium_with": ["solid CsNO₃", "solid Cs₃NO₄ from the Materials Project"]}, "unpaired_electrons": {"0": 1, "-1": 0}, "capture_of_a_carrier": {"charge_before": 0, "captures": "electron", "zero_phonon_line_eV": 2.35, "relaxation_energy_eV": 1.56, "mean_phonon_energy_meV": 116, "huang_rhys_factor": null, "classical_barrier_to_nonradiative_capture_eV": 0.1, "emission_peak_if_radiative_eV": null, "emission_width_at_300_K_eV": null}}, "structure": {"cell": {"a": 5.934, "c": 7.889}, "sites": [["Cs", "3a", 0.303, 0, "1/3"], ["N", "3b", 0.3166, 0, "5/6"], ["O", "6c", 0.1087, 0.4847, 0.0524]], "relaxed_in": "r²SCAN", "starting_structure": "a calculated one from the Materials Project"}, "ground_state": {"method": "r²SCAN", "program": "our DFT code", "energy_above_hull_meV_per_atom": 0, "magnetic_order": "none"}, "notes_on_the_results": {"notes": ["Aligned by the mean electrostatic potential, HSE06's valence-band top lies 0.87 eV below r²SCAN's, and its conduction-band bottom 0.64 eV above r²SCAN's, whose gap is 2.79 eV with the supercell's settings. Unless it is said below, a deep level stays put while those edges move, so its depth changes by that edge's shift.", "At the level (0/−1) the hole is localised on and around one N (one with 2 O neighbours). Its energy is taken from the orbital that it empties, in the distorted cell with that orbital filled, since r²SCAN would spread it out, and moves with the valence-band top from r²SCAN to HSE06. It isn't known whether the defect can turn positive, since no starting structure put a second hole into the first one's distortion.", "At a charge of −1, its 8 nearest O (at first 3.09 to 3.47 Å away) move by 0.1 to 0.3 Å outwards, and its 4 nearest N (at first 3.45 to 3.76 Å away) move about 0.15 Å outwards. At a charge of 0 the defect has the localised hole. 35% of its orbital is on one N, with 62% in all on two O nearby. The N's 2 bonds to O, of 1.27 Å, shorten by 0.05 Å. The angle between those two bonds opens from 115° to 130°.", "By these energies the crystal can't form from N₂ and O₂ at 1000 K and 1 bar (−1.03 eV for N and −1.10 eV for O), so the growth that needs the least of those gases is taken, whether or not it is the best.", "At a charge of 0 the defect can capture an electron from the conduction-band bottom, which frees 2.35 eV. The atoms then move, by 7.6 amu^½ Å in mass-weighted distance, and give 1.56 eV to phonons, so the emission peaks at 0.79 eV. Of that relaxation, 0.41 eV is the correction for the cell's size, mostly for the ions' polarisation beyond it. The motion and its forces are only those within the cell. By the forces that set off that motion, the phonons' mean energy is 116 meV, and so the Huang–Rhys factor is 13. That makes the band 1.00 eV wide at half its height in the cold, and 1.02 eV at 300 K. The two states' parabolas cross 0.10 eV up, which is the classical barrier to capture without light. Any error in HSE06's gap passes into these energies. Stiff modes rule the phonons' mean energy, and far softer ones the atoms' motion, so that Huang–Rhys factor can't be trusted. By these energies so much of what the capture frees goes to phonons that it would hardly give light, so its peak and width are only for information. The electron is taken from its band's edge, though by this method it first traps itself in this crystal, by 1.29 eV, which would lower the zero-phonon line by as much. In our tests in GaN, this method's emission peaks were 0.15 to 0.9 eV too low.", "By this method a hole also traps itself in the perfect crystal, by 1.28 eV, so no more than the rest of its depth binds it to the defect.", "With the Fermi level less than 0.02 eV below the conduction-band bottom its energy is below zero, so it would form until it had pushed the Fermi level back.", "HSE06 often makes so wide a gap too narrow, by a few tenths of an eV or, in the widest, by over 2 eV, so levels may lie further from one edge or both than is given, and one just inside the true gap may be missed. The edges' error also passes into the formation energies of charged states, and of those with a shallow or localised carrier."]}, "run_times": {"this_property": ["Our DFT code, r²SCAN single point (12 atoms, 36 k-points): 9 s on 4 vCPUs (Intel Xeon).", "Our DFT code, HSE06 single point with band energies (12 atoms, 36 k-points, bands at 3 k-points): 27 s on 16 vCPUs (AMD EPYC).", "Our DFT code, r²SCAN single point with band energies (12 atoms, 100 k-points, bands at 4 k-points): 20 s on 4 vCPUs (Intel Xeon).", "Our DFT code, r²SCAN DFPT Γ-point phonons, permittivity and Born charges with their ground state (12 atoms, 100 k-points, further k-points of its own for the field's response): 17 s on 16 vCPUs (AMD EPYC).", "pydefect, finite-size charge corrections, 13 runs: 2 to 3 s each on 4 vCPUs, summing to 30 s.", "Its runs, timed or not, include those on the perfect crystal, and any on an element, but not those behind its hull of competing phases."]}}